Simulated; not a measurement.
{"formula": "GeSeS", "space_group": "P2_1/c", "property": "Seebeck coefficient against doping and temperature", "of": {"carriers": "holes"}, "method": {"name": "Boltzmann equation at a constant relaxation time, on HSE06's bands with spin–orbit coupling, as our own script fitted them to its levels and r²SCAN's", "program": "The DFT code and BoltzTraP2 26.3.1", "known_error": "In our only tests with gaps over 1 eV in r²SCAN, on three oxides and TiCoSb, whose gaps reach 2.2 eV, it fell short of all 14 measured coefficients, typically by a third. Our checks add no k-points between the lines that a note describes, so a value can occasionally be off by several times what they show, above all where many bands cross near an edge, as in a supercell."}, "notes": ["Each mass is that of one parabolic band with as many holes and the same conductivity or Seebeck coefficient.", "The values without an axis are for grains of all orientations side by side. In so low a symmetry the axes are the conductivity's principal ones, which are found anew at each doping and temperature.", "While one sign of carrier conducts, the coefficient depends on how the relaxation time changes with energy, and not on its length. The second set of values has scattering in proportion to the density of states, which in doped crystals missed measurements by more, nearly always falling short, and sometimes had the wrong sign.", "Doping only moves the Fermi level in the static crystal's bands, which is crude at 10²¹ per cm³. Phonon drag and polarons are left out, and whether the crystal can be so doped or so heated isn't calculated.", "The remaining notes are on the crystal's structure and ground state.", "The gap in r²SCAN+rVV10 is typically 20 to 30% too narrow, by our tests."], "caution": "Some of these results are doubtful; see the notes after them.", "values": {"net_doping_per_cm3": [1e+18, 1e+19, 1e+20, 1e+21], "seebeck_coefficient_microvolt_per_K": {"300 K": [490, 300, 168, 115], "600 K": [695, 499, 315, 164], "900 K": [770, 572, 376, 192]}, "seebeck_coefficient_with_scattering_by_density_of_states_microvolt_per_K": {"300 K": [402, 208, 47, -9], "600 K": [538, 341, 155, 30], "900 K": [631, 433, 239, 79]}, "seebeck_coefficient_by_axis_microvolt_per_K": {"best conducting": {"300 K": [472, 282, 149, 105], "600 K": [676, 480, 299, null], "900 K": [761, 563, 368, 201]}, "second": {"300 K": [518, 329, 200, 130], "600 K": [729, 532, 344, null], "900 K": [787, 589, 392, 186]}, "third": {"300 K": [501, 310, 164, 105], "600 K": [679, 482, 295, 149], "900 K": [755, 556, 362, 184]}}, "conductivity_over_relaxation_time_1e18_per_ohm_m_s": {"300 K": [0.034, 0.33, 2.7, 19], "600 K": [0.021, 0.21, 1.9, 16], "900 K": [0.015, 0.15, 1.4, 13]}, "conductivity_over_relaxation_time_by_axis_1e18_per_ohm_m_s": {"best conducting": {"300 K": [0.054, 0.52, 4.0, 25], "600 K": [0.028, 0.28, 2.6, 19], "900 K": [0.019, 0.19, 1.8, 16]}, "second": {"300 K": [0.026, 0.26, 2.5, 23], "600 K": [0.022, 0.22, 2.1, 19], "900 K": [0.017, 0.17, 1.7, 15]}, "third": {"300 K": [0.021, 0.2, 1.7, 9.9], "600 K": [0.013, 0.12, 1.2, 8.2], "900 K": [0.0083, 0.082, 0.8, 6.5]}}, "fermi_level_below_the_valence_band_top_eV": {"300 K": [-0.08, -0.01, 0.07, 0.17], "600 K": [-0.25, -0.13, -0.01, 0.13], "900 K": [-0.47, -0.29, -0.11, 0.09]}, "conductivity_mass_in_electron_masses": {"300 K": [0.84, 0.86, 1.0, 1.5], "600 K": [1.4, 1.4, 1.4, 1.8], "900 K": [1.9, 1.9, 2.0, 2.2]}, "seebeck_mass_in_electron_masses": {"300 K": [0.97, 1.0, 1.6, 4.3], "600 K": [2.4, 2.4, 2.7, 3.5], "900 K": [2.8, 2.8, 2.9, 3.0]}, "highest_power_factor_over_relaxation_time_1e10_W_per_m_K2_s": {"300 K": 25, "600 K": 42, "900 K": 47}, "doping_at_that_power_factor_per_cm3": {"300 K": 1e+21, "600 K": 1e+21, "900 K": 1e+21}, "seebeck_coefficient_at_that_power_factor_microvolt_per_K": {"300 K": 115, "600 K": 164, "900 K": 192}, "gap_of_these_bands_eV": 2.58}, "structure": {"cell": {"a": 6.207, "b": 8.434, "c": 5.989, "beta": 99.86}, "sites": [["Ge", "4e", 0.1269, 0.1388, 0.1275], ["Se", "4e", 0.2529, 0.6076, 0.5073], ["S", "4e", 0.2533, 0.1385, 0.4985]], "relaxed_in": "r²SCAN+rVV10", "starting_structure": "a calculated one, made by putting other elements into a structure from the Materials Project or the Crystallography Open Database and relaxing it with the learned potential PET-OMat"}, "ground_state": {"method": "r²SCAN+rVV10", "program": "dft", "energy_above_hull_meV_per_atom": 7, "magnetic_order": "none"}, "notes_on_the_results": {"notes": ["The bands are r²SCAN's, corrected by a fit to HSE06's own levels at 37 k-points. Near the edges the fit misses a point that is left out of it by about 4 meV, on average.", "The bands have a gap of 2.58 eV, against a gap of 1.96 eV in r²SCAN with spin–orbit coupling.", "Within 0.3 eV of their top, the valence bands have maxima at Γ (one valley), at Γ (one valley, 0.14 eV lower) and at a point near k = (0.4, 0.38, 0.35) (4 valleys, 0.15 eV lower). Here k is in the reciprocal axes of the conventional cell. Valleys with a barrier of under 15 meV between them count as one. Where two bands cross, the interpolation can make the crossing look like a valley.", "The sums count the calculated bands' states within 1.2 eV of the band edges, with BoltzTraP2's limit on the Fermi function's argument (fd._FD_XMAX) set to 60. For the second set, our script finds the mean squared velocity at each energy in bins of 0.005 meV, on up to eight randomly shifted k-meshes.", "BoltzTraP2 interpolated the bands from 876 k-points that symmetry leaves distinct, and misses further points near the edges by about 2 meV. The crystal's lattice planes lie up to 8.4 Å apart, so each k-point near a band edge was put on a line of 12 across the zone, at right angles to those planes. As a check, the sums were repeated with lines of half as many, and with a Fourier series that is smoother from one line to the next, each time with other random shifts. That changes the given tables of Seebeck coefficients and conductivities by 2% or less, with a coefficient's size taken as at least 86 μV/K and at most 500. Any that it changes by over 5%, or doesn't give, is null, as is an axis's coefficient wherever its conductivity is. So is any mass or power factor that rests on one, or itself changes by over 10%, or whose best doping isn't settled.", "The highest power factor is sought among the dopings of 10¹⁷ to 10²¹ per cm³ that give the coefficient the carriers' own sign, and leave the Fermi level within 0.5 eV of the gap. At 300, 600 and 900 K it is still rising at one of those limits."]}, "run_times": {"this_property": ["r²SCAN single point, 2 runs (12 atoms): 9 s (36 k-points) and 17 s (126 k-points) on 4 vCPUs (AMD EPYC).", "r²SCAN single point with band energies, 2 runs (12 atoms, 36 k-points): 8 s (bands at 56 k-points) and 12 s (bands at 95 k-points) on 16 vCPUs (AMD EPYC).", "r²SCAN single point with band energies, 2 runs (12 atoms, 36 k-points): 13 s (bands at 30 k-points) and 16 s (bands at 10 k-points) on 4 vCPUs (AMD EPYC).", "r²SCAN+SOC single point with band energies, 13 runs (12 atoms, 36 k-points): from 13 s (bands at 7 k-points) to 48 s (bands at 93 k-points) on 16 vCPUs, summing to 7.4 min.", "Gaussian-process model of a hybrid's correction to the bands, 3 runs: 2 to 3 s each on 4 vCPUs, summing to 7 s.", "HSE06+SOC single point with band energies, 2 runs (12 atoms, 12 k-points, light settings): 3.7 min (bands at 18 k-points) and 4.2 min (bands at 12 k-points) on 16 vCPUs (AMD EPYC).", "BoltzTraP2, band interpolation and Boltzmann transport, 3 runs (12 atoms, 11 bands): from 16 s to 24 s (both of those: 876 irreducible k-points) on 4 vCPUs (AMD EPYC), summing to 64 s.", "BoltzTraP2, band interpolation and search for valleys (12 atoms, 11 bands, 322 irreducible k-points): 5 s on 4 vCPUs (AMD EPYC).", "Together these used 4.3 vCPU-hours."]}}